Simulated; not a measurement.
{"material": "GaSe-type GaInS₂ (S–In–Ga–S from the bottom) on HfSe₂, antiparallel", "series": ["One layer on HfSe₂, antiparallel, on a common lattice: the upper layer changes", "GaSe-type GaInS₂ (S–In–Ga–S from the bottom) on one layer, antiparallel, on a common lattice: the lower layer changes"], "method": "Plane-wave PAW DFT in VASP, with static nuclei and a dipole correction, for a free-standing stack. It's relaxed in r²SCAN+rVV10 at 480 eV and 12×12 k-points, and again in each of rev-vdW-DF2, optB86b-vdW and LDA, on that method's own lattice. The layers are strained to one lattice, at which their tensions cancel, so there is no moiré. HSE06-D3(BJ) gives single points on the r²SCAN+rVV10 structures, at 350 eV and 9×9 k-points. Levels are generalised Kohn–Sham ones, on the mesh and the lines of symmetry, or for HSE06 on its mesh and at the main method's edges and valleys. Spin–orbit coupling is left out unless it's named, and starts with spin were tried in r²SCAN+rVV10. Each layer's type of structure is assumed, and it may never have been made in that form. The whole upper layer is shifted along the cell's long diagonal, and at each shift only its mean place in the plane is held. Each stacking keeps its symmetry, which in the hollows is threefold. Barriers and stresses are read from a Fourier series through those energies and slopes. Real bilayers switch by moving their walls, so the barrier gives no coercive field. The FFT grids are set by hand, so that compared runs share them, and VASP warns wherever one is under its accurate size.", "definitions": "In the eclipsed stacking the facing anions lie over each other, and the hollow ones are a third and two thirds of the cell's long diagonal from it. A stacking's letters are its planes' sites from the bottom, with capitals for the anions and a space between layers. Two layers are parallel if the sites run the same way from the first plane of each to its second. The binding energy is against the layers alone on the same lattice, per area of one interface, and a spacing is between the facing planes of atoms. The potential's step is the electrostatic potential in the vacuum above less that below, and so is positive where the dipole points up. An electron's vacuum level is that much higher below than above. The polarisation is the dipole per area, which is ε₀ times the step. The moved electrons are those that cross the middle of a gap as the layers are put together.", "known_errors": ["Against measurements, r²SCAN+rVV10's mean absolute error, as a share of their mean, is 16% for the steps of BN's and four dichalcogenides' parallel stacks of 2 to 6 layers (chiefly Wang et al., arXiv:2108.07659, and Cao et al., arXiv:2407.20303; 14 values, mostly too low; 18% in changes between like cases, with 13 of 16 the right way; mark met); 2.8% for a BN bilayer's steps up to 1.7 GPa (arXiv:2609.30491; 5 values, mostly too high; 13% in changes between like cases, with 10 of 10 the right way; mark met); 6% for the splittings at K between the layers of WSe₂ (2 values; 36% in changes between like cases, with 1 of 1 the right way; mark met); 7% for bilayers' shear modes (10 values, mostly too low; 29% in changes between like cases, with 4 of 4 the right way; mark met); 6% for their breathing modes (7 values, mostly too low; 48% in changes between like cases, with 5 of 5 the right way; mark met); 51% for a shear wall's width in WS₂ (Weston et al., arXiv:1911.12664, who don't define it; 1 value, too high; mark missed); 0.3% for hexagonal layers' lattice constants, against their bulk crystals' (11 values, mostly too high; 2.2% in changes between like cases, with 53 of 53 the right way; mark met); 1.6% for the distances between layers' middles, against their bulk crystals' (13 values, mostly too high; 3.4% in changes between like cases, with 67 of 67 the right way; mark met). The marks are our own, and were set beforehand.", "Barriers and binding energies weren't checked against measurements. In an early sample of these bilayers, the bridge's energy differs from the RPA's by 6% (40 cases, and 30% at worst) in r²SCAN+rVV10, and by 77% (40 cases, mostly above, and 124% at worst) in HSE06-D3(BJ). Neither the RPA nor HSE06-D3(BJ) has its own spacings, on which that energy depends steeply.", "The LDA has no long-range dispersion. Its binding energies in an early sample of bilayers differ from r²SCAN+rVV10's by 34% (144 cases, mostly below, and 50% at worst).", "In an early sample, Quantum ESPRESSO differs from VASP by 7% (47 cases, mostly below, and at worst −9.9 against +1.9 mV) in the step, and 11% (56 cases, mostly below, and 18% at worst) in the bridge's energy. Each such percentage is the sum of the differences' sizes over the sum of the values'. A later case can differ by more than the sample's worst.", "A Janus layer's own step differs between the codes through Quantum ESPRESSO's potentials, which were made for PBE. In one MoSSe layer its step is 11% under VASP's with PseudoDojo's and 5% over with SG15's, while harder potentials move VASP's by under 2%.", "Band edges and gaps weren't checked against measurements. These methods' gaps, HSE06's included, are usually under a free layer's quasiparticle gap."], "layers_from_the_bottom": [{"layer": "HfSe₂", "structure": "octahedral (T)", "r²SCAN+rVV10": {"own_lattice_constant_A": 3.748, "strain_percent": -0.54, "size_of_its_own_step_V": 0.0}}, {"layer": "GaSe-type GaInS₂ (S–In–Ga–S from the bottom)", "structure": "of GaSe's type", "r²SCAN+rVV10": {"own_lattice_constant_A": 3.709, "strain_percent": 0.51, "size_of_its_own_step_V": 0.381}}], "symmetry": "The two hollow stackings aren't related by symmetry, so they can differ in energy, and their dipoles needn't be opposite.", "lattice_constant_A": {"r²SCAN+rVV10": 3.728, "rev-vdW-DF2": 3.734, "optB86b-vdW": 3.726, "LDA": 3.667}, "binding_energy_in_the_lower_hollow_meV_per_A2": {"r²SCAN+rVV10": 16.39, "LDA": 11.28}, "stackings": {"first hollow": {"sites": "AbC AccA", "spacing_A": {"r²SCAN+rVV10": 3.107, "rev-vdW-DF2": 3.026, "optB86b-vdW": 3.031, "LDA": 2.884}, "potential's_step_mV": {"r²SCAN+rVV10": 369.3, "rev-vdW-DF2": 310.8, "optB86b-vdW": 327.2, "LDA": 370.7, "HSE06-D3(BJ)": 382.4}, "upward_force_left_on_the_upper_layer_eV_per_A_per_cell": {"HSE06-D3(BJ)": -0.1}, "electrons_moved_up_1e12_per_cm2": {"r²SCAN+rVV10": [0.59]}, "shear_mode_of_rigid_layers_per_cm": {"r²SCAN+rVV10": 14.3, "rev-vdW-DF2": 14.4, "optB86b-vdW": 14.4, "LDA": 15.5}, "breathing_mode_of_rigid_layers_per_cm": {"r²SCAN+rVV10": 28.0, "rev-vdW-DF2": 28.7, "optB86b-vdW": 28.5, "LDA": 30.8}, "gap_eV": {"r²SCAN+rVV10": 0.851, "rev-vdW-DF2": 0.486, "optB86b-vdW": 0.47, "LDA": 0.246, "HSE06": 1.196}, "valence_and_conduction_edges_against_the_vacuum_above_eV": {"r²SCAN+rVV10": [-5.485, -4.633], "rev-vdW-DF2": [-5.364, -4.878], "optB86b-vdW": [-5.293, -4.823], "LDA": [-5.187, -4.941], "HSE06": [-5.66, -4.464]}, "their_places": {"r²SCAN+rVV10": ["Γ, with 100% and 0% on the layers from the bottom", "M, with 99% and 1% on the layers from the bottom"], "rev-vdW-DF2 with spin–orbit coupling": ["Γ, with 100% and 0% on the layers from the bottom", "M, with 99% and 1% on the layers from the bottom"], "HSE06": ["Γ, with 100% and 0% on the layers from the bottom", "M, with 99% and 1% on the layers from the bottom"]}}, "second hollow": {"sites": "AbC BaaB", "energy_over_the_first_hollow_meV_per_cell": {"r²SCAN+rVV10": 11.9, "optB86b-vdW": 12.75, "LDA": 20.08, "HSE06-D3(BJ)": 15.63}, "spacing_A": {"r²SCAN+rVV10": 3.171, "rev-vdW-DF2": 3.081, "optB86b-vdW": 3.087, "LDA": 2.969}, "potential's_step_mV": {"r²SCAN+rVV10": 324.7, "rev-vdW-DF2": 243.7, "optB86b-vdW": 262.3, "LDA": 278.4, "HSE06-D3(BJ)": 346.0}, "upward_force_left_on_the_upper_layer_eV_per_A_per_cell": {"HSE06-D3(BJ)": -0.098}, "electrons_moved_up_1e12_per_cm2": {"r²SCAN+rVV10": [1.75]}, "shear_mode_of_rigid_layers_per_cm": {"r²SCAN+rVV10": 11.5, "rev-vdW-DF2": 11.7, "optB86b-vdW": 11.7, "LDA": 11.1}, "breathing_mode_of_rigid_layers_per_cm": {"r²SCAN+rVV10": 26.4, "rev-vdW-DF2": 27.3, "optB86b-vdW": 27.2, "LDA": 27.6}, "gap_eV": {"r²SCAN+rVV10": 0.846, "rev-vdW-DF2": 0.478, "optB86b-vdW": 0.463, "LDA": 0.237, "HSE06": 1.193}, "valence_and_conduction_edges_against_the_vacuum_above_eV": {"r²SCAN+rVV10": [-5.518, -4.673], "rev-vdW-DF2": [-5.418, -4.939], "optB86b-vdW": [-5.345, -4.883], "LDA": [-5.26, -5.023], "HSE06": [-5.687, -4.494]}, "their_places": {"r²SCAN+rVV10": ["Γ, with 100% and 0% on the layers from the bottom", "M, with 99% and 1% on the layers from the bottom"], "rev-vdW-DF2 with spin–orbit coupling": ["Γ, with 100% and 0% on the layers from the bottom", "M, with 99% and 1% on the layers from the bottom"], "HSE06": ["Γ, with 100% and 0% on the layers from the bottom", "M, with 99% and 1% on the layers from the bottom"]}}, "bridge": {"sites": "midway between the hollows", "energy_over_the_first_hollow_meV_per_cell": {"r²SCAN+rVV10": 19.41, "LDA": 23.4, "HSE06-D3(BJ)": 28.55}, "spacing_A": {"r²SCAN+rVV10": 3.235, "LDA": 3.026}, "potential's_step_mV": {"r²SCAN+rVV10": 366.8, "LDA": 354.0, "HSE06-D3(BJ)": 382.8}, "upward_force_left_on_the_upper_layer_eV_per_A_per_cell": {"HSE06-D3(BJ)": -0.097}}, "eclipsed": {"sites": "AbC CbbC", "energy_over_the_first_hollow_meV_per_cell": {"r²SCAN+rVV10": 73.96, "optB86b-vdW": 75.82, "LDA": 68.81, "HSE06-D3(BJ)": 115.84}, "spacing_A": {"r²SCAN+rVV10": 3.719, "rev-vdW-DF2": 3.612, "optB86b-vdW": 3.612, "LDA": 3.528}, "potential's_step_mV": {"r²SCAN+rVV10": 433.3, "rev-vdW-DF2": 379.5, "optB86b-vdW": 394.6, "LDA": 456.5, "HSE06-D3(BJ)": 445.0}, "upward_force_left_on_the_upper_layer_eV_per_A_per_cell": {"HSE06-D3(BJ)": -0.089}}}, "sliding_between_the_hollows": {"change_in_the_step_from_the_first_to_the_second_mV": {"r²SCAN+rVV10": -44.7, "rev-vdW-DF2": -67.1, "optB86b-vdW": -64.8, "LDA": -92.3, "HSE06-D3(BJ)": -36.4}, "half_the_change_in_polarisation_pC_per_m": {"r²SCAN+rVV10": 0.198, "rev-vdW-DF2": 0.297, "optB86b-vdW": 0.287, "LDA": 0.408, "HSE06-D3(BJ)": 0.161}, "methods_agree_on_that_change's_sign": "yes", "methods_agree_on_the_lower_hollow": "yes", "barrier_from_the_lower_hollow_meV_per_cell": {"r²SCAN+rVV10": 19.98, "LDA": 25.29}, "barrier_from_the_lower_hollow_meV_per_A2": {"r²SCAN+rVV10": 1.66, "LDA": 2.172}, "barrier_from_the_higher_hollow_meV_per_cell": {"r²SCAN+rVV10": 8.08, "LDA": 5.21}, "largest_shear_stress_out_of_the_lower_hollow_MPa": {"r²SCAN+rVV10": 351.0, "optB86b-vdW": 355.0, "LDA": 420.0}}, "r²SCAN+rVV10_along_the_long_diagonal": {"shift_from_the_eclipsed_stacking_A": [0.0, 1.076, 2.152, 2.691, 3.229, 3.767, 4.305, 5.381], "energy_meV_per_cell": [73.96, 46.48, 0.0, 9.62, 19.41, 17.47, 11.9, 48.73], "spacing_A": [3.719, 3.453, 3.107, 3.169, 3.235, 3.212, 3.171, 3.472], "potential's_step_mV": [433.3, 411.3, 369.3, 373.8, 366.8, 342.7, 324.7, 401.9]}, "r²SCAN+rVV10_structure_in_the_first_hollow": {"cell_A": [[3.2287, -1.8641, 0.0], [3.2287, 1.8641, 0.0], [0.0, 0.0, 26.0]], "fractional_positions": {"Se": "0.0000 0.0000 0.2855; 0.6667 0.6667 0.4061", "Hf": "0.3333 0.3333 0.3458", "S": "0.0000 0.0000 0.5256; 0.0000 0.0000 0.7136", "In": "0.6667 0.6667 0.5738", "Ga": "0.6667 0.6667 0.6746"}}, "run_times": ["r²SCAN+rVV10 relaxation in VASP, 10 runs (3 to 4 atoms): 83 to 598 s each on 8 vCPUs (AMD EPYC, Intel Xeon).", "r²SCAN+rVV10 relaxation in VASP, 10 runs (4 to 7 atoms): 334 to 1,360 s each on 16 vCPUs (AMD EPYC, Intel Xeon).", "r²SCAN+rVV10 single point and bands in VASP, 2 runs (7 atoms): 305 to 323 s each on 32 vCPUs (AMD EPYC, Intel Xeon).", "r²SCAN+rVV10 single points in VASP, 2 runs (7 atoms): 989 to 1,340 s each on 16 vCPUs (AMD EPYC, Intel Xeon).", "rev-vdW-DF2 relaxation in VASP, 13 runs (3 to 7 atoms): 24 to 486 s each on 8 vCPUs (AMD EPYC).", "rev-vdW-DF2 relaxation in VASP, 5 runs (7 atoms): 414 to 930 s each on 16 vCPUs (AMD EPYC, Intel Xeon).", "rev-vdW-DF2 single point and bands in VASP, 2 runs (7 atoms): 209 to 454 s each on 16 vCPUs (AMD EPYC).", "rev-vdW-DF2 single point and bands with spin–orbit coupling in VASP, 2 runs (7 atoms): 593 to 955 s each on 32 vCPUs (AMD EPYC).", "rev-vdW-DF2 single points in VASP, 2 runs (7 atoms): 718 to 872 s each on 8 vCPUs (AMD EPYC).", "optB86b-vdW relaxation in VASP, 13 runs (3 to 7 atoms): 44 to 713 s each on 8 vCPUs (AMD EPYC, Intel Xeon).", "optB86b-vdW relaxation in VASP, 5 runs (7 atoms): 369 to 825 s each on 16 vCPUs (AMD EPYC).", "optB86b-vdW single point and bands in VASP, 2 runs (7 atoms): 185 to 264 s each on 16 vCPUs (AMD EPYC).", "optB86b-vdW single points in VASP, 2 runs (7 atoms): 691 to 960 s each on 8 vCPUs (AMD EPYC, Intel Xeon).", "LDA relaxation in VASP, 13 runs (3 to 7 atoms): 31 to 355 s each on 8 vCPUs (AMD EPYC, Intel Xeon).", "LDA relaxation in VASP, 5 runs (7 atoms): 630 to 1,678 s each on 16 vCPUs (AMD EPYC).", "LDA single point and bands in VASP, 2 runs (7 atoms): 89 to 138 s each on 16 vCPUs (AMD EPYC, Intel Xeon).", "LDA single points in VASP, 2 runs (7 atoms): 533 to 993 s each on 8 vCPUs (AMD EPYC).", "HSE06-D3(BJ) single point in VASP, 4 runs (7 atoms): 889 to 2,012 s each on 32 vCPUs (AMD EPYC).", "r²SCAN+rVV10 single points with spin in VASP, 2 runs (7 atoms): 568 to 594 s each on 16 vCPUs (AMD EPYC).", "r²SCAN+rVV10 single points of the layers, together and alone, in VASP, 2 runs (7 atoms): 360 to 543 s each on 16 vCPUs (AMD EPYC).", "r²SCAN+rVV10 relaxation in VASP (7 atoms): 733 s on 32 vCPUs (AMD EPYC)."]}